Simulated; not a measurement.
{"formula": "InAl3Te4", "space_group": "P6_3mc", "property": "Pockels effect", "method": {"name": "r²SCAN perturbation theory for χ⁽²⁾, the Raman tensors and the Born charges, and r²SCAN+rVV10 finite displacements for the vibrations at Γ, in a clamped cell at 0 K and at low optical frequency", "program": "The DFT code, with our own scripts for combining those by Veithen, Gonze and Ghosez's formula", "known_error": "In our tests on three crystals whose gaps in r²SCAN are under 1.5 eV, CdSe's r was 0.9 times the measured one, GaAs's 1.4 times, and CuCl's had the wrong sign."}, "notes": ["r is in Voigt's notation, with x along a and z along c. Symmetry gives the entries that aren't listed, and all change sign in the inverted crystal.", "Each largest value is over all polarisations of the light and directions of the field. The field's sense, which isn't given, is the one that makes r positive, and its parts' signs follow that.", "A field E changes the refractive index n by −n³rE/2.", "The values leave out spin–orbit coupling.", "The remaining notes are on the crystal's structure and ground state.", "Without spin–orbit coupling, a narrow gap in r²SCAN+rVV10 of a compound of Sb, Te, Hg or Tl can be too wide as well as too narrow."], "structure": {"cell": {"a": 4.131, "c": 34.981}, "sites": [["In", "2a", 0, 0, 0], ["Al", "2a", 0, 0, 0.0758], ["Al", "2b", "1/3", "2/3", 0.2494], ["Al", "2b", "1/3", "2/3", 0.3227], ["Te", "2a", 0, 0, 0.2138], ["Te", "2a", 0, 0, 0.3581], ["Te", "2b", "1/3", "2/3", 0.1113], ["Te", "2b", "1/3", "2/3", 0.9576]], "relaxed_in": "r²SCAN+rVV10", "starting_structure": "a calculated one, made by putting other elements into a structure from the Materials Project or the Crystallography Open Database and relaxing it with the learned potential PET-OMat"}, "values": {"largest_r_pm_per_V": 1.79, "largest_n3r_pm_per_V": 28.0, "largest_n3r_over_the_permittivity_along_the_field_pm_per_V": 4.25, "of_the_largest_r": {"light_polarised": "along c", "field": "along c", "electrons_part_pm_per_V": 1.23, "ions_part_pm_per_V": 0.56, "clamped_permittivity_along_the_field": 6.59, "vibrations_that_give_most": [{"frequency_cm-1": 185, "part_pm_per_V": 0.31, "kinetic_energy": "58% on In and 39% on Te"}, {"frequency_cm-1": 99, "part_pm_per_V": 0.29, "kinetic_energy": "96% on Te"}]}, "r_pm_per_V": {"r33": -1.79, "r13": -0.12, "r51": 0.04}, "electrons_parts_pm_per_V": {"r33": -1.23, "r13": 0.01, "r51": 0.02}, "ions_parts_pm_per_V": {"r33": -0.56, "r13": -0.14, "r51": 0.03}, "refractive_indices_for_light_polarised": {"across c": 2.821, "along c": 2.5}}, "ground_state": {"method": "r²SCAN+rVV10", "program": "dft", "energy_above_hull_meV_per_atom": 15, "magnetic_order": "none"}, "notes_on_the_results": {"notes": ["The electrons' response keeps r²SCAN's own gap, which is about 1.1 eV on its k-mesh, though a mesh can miss the band edges. The cell is clamped, as above its acoustic resonances, so the part that a piezoelectric strain adds is left out.", "The product n³r is largest for about the same light and field as r.", "The ratio of n³r to the clamped permittivity along the field is largest for about the same light and field as r."]}, "run_times": {"this_property": ["r²SCAN DFPT Raman tensors and χ⁽²⁾ with their ground state (16 atoms, 36 k-points, 242-point k-mesh for the density and further k-points of its own for the field's response): 7.5 min on 16 vCPUs (Intel Xeon).", "r²SCAN+rVV10 finite-difference Γ-point phonons with their ground state (16 atoms, 49 k-points): 2.4 min on 16 vCPUs (Intel Xeon).", "r²SCAN DFPT permittivity and Born charges with their ground state (16 atoms, 49 k-points, 162-point k-mesh for the density and further k-points of its own for the field's response): 1.7 min on 16 vCPUs (Intel Xeon).", "Together these used 3.1 vCPU-hours."]}}